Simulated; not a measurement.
{"formula": "Nb2Ni9Ag", "space_group": "P4/mmm", "property": "electric field gradients and quadrupole couplings", "method": {"name": "r²SCAN", "program": "our DFT code", "known_error": "In our tests on 74 crystals, none a known magnet or with a U, 83 quadrupole couplings lay typically 10% from the measured ones, but small ones can be far off, and in four salts with nearly degenerate d orbitals Fe's Mössbauer splittings were mostly 1.6 to 3 times too large."}, "notes": ["The gradients are for atoms at rest. Vzz is the tensor's principal value of largest size. A coupling is the size of eQVzz/h, for the isotope's tabulated quadrupole moment Q (Stone, IAEA, INDC(NDS)-0833, 2021). A site's number counts its element's sites in the structure's order.", "The gradient at Ni1, Ni2, Ni3 and Ni4 is less sure than the known error says. In our repeats of gradients over 0.3 × 10²¹ V/m² that passed our other checks, our DFT code's and VASP's sizes differed by over a quarter at 17 of 48 sites of Ni and 12 of 44 of Ir, against 4% of all others.", "The gradients are those of the magnetic state, whose order, uneven filling of the orbitals or slight distortion can give a site a gradient or an asymmetry that the structure's symmetry forbids. Where it makes a site's atoms differ, the largest is given. An NQR line leaves out the hyperfine field of that order, which would split it."], "caution": "Some of these results are doubtful; see the notes after them.", "structure": {"cell": {"a": 3.641, "c": 10.911}, "sites": [["Nb", "2g", 0, 0, 0.3279], ["Ni", "1c", 0.5, 0.5, 0], ["Ni", "2e", 0, 0.5, 0.5], ["Ni", "2h", 0.5, 0.5, 0.3375], ["Ni", "4i", 0, 0.5, 0.1725], ["Ag", "1a", 0, 0, 0]], "relaxed_in": "r²SCAN", "starting_structure": "a guess, made by putting other elements into a known structure and scaling its cell"}, "values": {"sites": {"Nb": {"Vzz_1e21_V_per_m2": 0.57, "asymmetry": 0.0, "Vzz_axis": "along c", "isotope": "93Nb", "quadrupole_coupling_size_MHz": 4.4, "highest_NQR_line_MHz": 0.733}, "Ni1": {"Vzz_1e21_V_per_m2": 1.15, "asymmetry": 0.0, "isotope": "61Ni", "quadrupole_coupling_size_MHz": 4.5, "highest_NQR_line_MHz": 2.25}, "Ni2": {"Vzz_1e21_V_per_m2": -2.6, "asymmetry": 0.2, "isotope": "61Ni", "quadrupole_coupling_size_MHz": 10.2, "highest_NQR_line_MHz": 5.12}, "Ni3": {"Vzz_1e21_V_per_m2": -3.75, "asymmetry": 0.0, "isotope": "61Ni", "quadrupole_coupling_size_MHz": 14.7, "highest_NQR_line_MHz": 7.34}, "Ni4": {"Vzz_1e21_V_per_m2": -2.5, "asymmetry": 0.47, "isotope": "61Ni", "quadrupole_coupling_size_MHz": 9.79, "highest_NQR_line_MHz": 5.08}, "Ag": {"Vzz_1e21_V_per_m2": null}}}, "ground_state": {"method": "r²SCAN", "program": "our DFT code", "energy_above_hull_meV_per_atom": 78, "magnetic_order": "antiferromagnetic"}, "notes_on_the_results": {"notes": ["In 10²¹ V/m², Vzz comes out as −0.25 (asymmetry 0.00) at Ag. That isn't given as a value, since it changes much with the k-points.", "At Nb, a coarser mesh of k-points changes the gradient by 9%.", "By Löwdin's projections, Nb's d orbitals hold 4.46 electrons, and dxy + dx²−y² − (dxz + dyz)/2 − dz² is −0.01, with z along the axis of Vzz. These counts move charge from anions to cations, so they compare only between sites with like neighbours, and to about 0.03 electron. A positive imbalance makes Vzz more positive, but uneven p orbitals, which aren't counted, often outweigh it.", "At Ni1, Ni2, Ni3 and Ni4, a coarser mesh of k-points may change the gradient by up to a quarter, or by 0.04 × 10²¹ V/m² where it is small.", "The remaining notes are on the crystal's structure and ground state.", "Only some starts reach its moments, and DFT often gives such a metal moments that the real one lacks, so this one's may not be real."]}, "run_times": {"this_property": ["Our DFT code, r²SCAN single point with electric field gradients, 2 runs (24 atoms, spin-polarised): 81 s (675 k-points) and 2.3 min (392 k-points) on 16 vCPUs (AMD EPYC).", "Our DFT code, r²SCAN single point (24 atoms, 400 k-points, spin-polarised): 86 s on 16 vCPUs (AMD EPYC).", "Together these used 81 vCPU-minutes."]}}